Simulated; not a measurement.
{"formula": "CoPuF5", "space_group": "C2/c", "property": "refractive index and optical absorption", "method": {"name": "r²SCAN+U by independent particles, moved to HSE06's gap, without excitons, local fields, phonons or spin–orbit coupling", "program": "dft", "known_error": "We have no test on magnets, and in our tests on 54 other crystals with direct gaps over 1.2 eV, it missed the refractive index measured below the gap by 3% on average."}, "notes": ["Spin–orbit coupling, which is left out, splits a partly filled f shell, and may change the gap and this spectrum markedly.", "The onsets share the error of HSE06's gap. We have no test on such magnets, and in our tests on four magnetic dioxides of actinides HSE06 missed the measured gap by 0.3 eV on average.", "The remaining notes are on the crystal's structure and ground state.", "A partly filled 5f shell has several states in r²SCAN, and a calculation can end in one that is up to 0.1 eV per atom above the lowest, with another gap and another ranking of the magnetic orders.", "r²SCAN puts the filled 5f levels of plutonium too high and the empty ones too low, so the real gap may be much wider than r²SCAN's, as it was by 1.5 to 2 eV in our tests of three dioxides.", "With spin–orbit coupling a gap in r²SCAN+U is usually too narrow, so it needn't be nearer the real one than the gap without.", "r²SCAN+U can choose the wrong magnetic order, or give one to a crystal that really has none."], "caution": "Some of these results are doubtful; see the notes after them.", "values": {"refractive_index_at_long_wavelengths": 1.51, "electronic_permittivity": 2.27, "refractive_index_at_589_nm": 1.52, "refractive_index_at_589_nm_by_polarisation": {"at 7° from b": 1.5, "at 7° from c": 1.51, "perpendicular to the bc plane": 1.54}, "birefringence_at_long_wavelengths": 0.033, "birefringence_at_589_nm": 0.035, "abbe_number": 70, "onset_of_direct_absorption_at_1_per_μm_eV": 4.51, "onset_above_band_gap_eV": 0.64, "onset_of_direct_absorption_at_10_per_μm_eV": 7.28, "direct_absorption_at_589_nm_per_μm": 0, "efficiency_of_an_ideal_solar_cell_0.5_μm_thick_by_direct_absorption_percent": 0.0}, "structure": {"cell": {"a": 9.264, "b": 6.725, "c": 7.876, "beta": 114.93}, "sites": [["Co", "4a", 0, 0, 0], ["Pu", "4e", 0, 0.4498, 0.25], ["F", "4e", 0, 0.0942, 0.25], ["F", "8f", 0.015, 0.3065, 0.9741], ["F", "8f", 0.2344, 0.0295, 0.6245]], "relaxed_in": "r²SCAN+U (U = 2.3 eV on Co)", "starting_structure": "a calculated one from the Alexandria database"}, "ground_state": {"method": "r²SCAN+U", "program": "dft", "energy_above_hull_meV_per_atom": 98, "magnetic_order": "antiferromagnetic"}, "notes_on_the_results": {"notes": ["Every transition is moved up by 2.66 eV, which makes the least direct gap 3.88 eV, as in HSE06. That is also its band gap.", "The transition across r²SCAN+U's least direct gap is forbidden or nearly so: its Kane energy 2|p|²/m is under 0.01 eV. No transition at that point up to 3.0 eV higher has a mean Kane energy of 1 eV.", "Direct absorption that is under 1 per μm, but can still matter in a thick piece, begins at the least direct gap of 3.88 eV.", "Some polarisation reaches 1 per μm at 4.50 eV, and each has done so by 5.79 eV. But they don't all reach it at once until 6.59 eV.", "Up to 11 eV, the mean ε₂, smoothed by 0.1 eV, has peaks of 2.0 at 7.5 eV and 0.98 at 9.7 eV.", "The shift exceeds the gap that it corrects, so the strength of the absorption near the edge is uncertain. Where that absorption is strong, the index is uncertain too, even at long wavelengths. In a magnet one shift for all transitions is crude, and those within an ion's own shell, which colour many such crystals, are missing. With Pu, spin–orbit coupling could lower the edge by anything from almost nothing to about 1.2 eV, and no value from this spectrum is corrected for that. If p, d or f levels of Pu form a band edge, spin–orbit coupling mixes them, which can brighten a weak or forbidden transition, though not one that parity forbids, and can shrink the spread between polarisations. r²SCAN+U misplaces the f levels of Pu, so the transitions from or to them are unreliable.", "The remaining notes are on the crystal's structure and ground state.", "The ground state's moments on plutonium are the spins alone, without the orbital moments that spin–orbit coupling brings. The real moments on plutonium, and their order, may be quite different, or they may vanish.", "The ground state's band edges weren't searched for again with spin–orbit coupling, so its gap with that may be too wide."]}, "run_times": {"this_property": ["HSE06 single point with band energies, 2 runs (28 atoms, 24 k-points, bands at 7 k-points, spin-polarised): 18 to 22 min each on 32 vCPUs (Intel Xeon).", "PBEsol+U single point, 2 runs (28 atoms, 8 k-points, spin-polarised): 52 s to 2.9 min each on 4 vCPUs (Intel Xeon).", "PBEsol+U search for the lowest filling of the orbitals (28 atoms, 8 k-points, spin-polarised, light settings): 14 min on 4 vCPUs (Intel Xeon).", "r²SCAN+U single point with independent-particle optics, 2 runs (28 atoms, 120 k-points, spin-polarised): 7.6 min (1 k-point for the optics, 105 empty bands) and 2.3 h (160 empty bands, k·p interpolation between the k-points) on 16 vCPUs (Intel Xeon).", "Together these used 61 vCPU-hours."]}}